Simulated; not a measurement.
{"formula": "CsRuSe2", "space_group": "C2/c", "property": "band gap", "method": {"name": "HSE06, without phonons or spin–orbit coupling", "program": "dft", "known_error": "In our one test on a magnet of a 4d or 5d metal HSE06's gap was about 2 eV wider than the measured one, and in 44 magnetic insulators of 3d metals it missed by 0.7 eV on average."}, "notes": ["HSE06's band edges were sought on its k-mesh, at points where the ground state's bands lie at or near their edges, and where its own levels pointed to a narrower gap. So a place that symmetry doesn't fix is usually taken from those bands, and is only rough.", "Coordinates of k are in the reciprocal axes of the conventional cell.", "The remaining notes are on the crystal's structure and ground state.", "r²SCAN+rVV10 can choose the wrong magnetic order, or give one to a crystal that really has none."], "caution": "Some of these results are doubtful; see the notes after them.", "structure": {"cell": {"a": 7.798, "b": 12.143, "c": 5.62, "beta": 111.24}, "sites": [["Cs", "4e", 0, 0.1383, 0.25], ["Ru", "4e", 0, 0.4996, 0.25], ["Se", "8f", 0.189, 0.3886, 0.0942]], "relaxed_in": "r²SCAN+rVV10", "starting_structure": "a calculated one, made by putting other elements into a structure from the Materials Project or the Crystallography Open Database and relaxing it with the learned potential PET-OMat"}, "values": {"band_gap_eV": 0.97, "gap_type": "indirect", "valence_top_at": "near k = (0.19, 0.05, −0.5)", "conduction_bottom_at": "near k = (0.67, 0, 0)", "least_direct_gap_eV": 1.25, "least_direct_gap_at": "near k = (0.19, 0.05, −0.5)"}, "ground_state": {"method": "r²SCAN+rVV10", "program": "dft", "energy_above_hull_meV_per_atom": 96, "band_gap_eV": 0.27, "magnetic_order": "antiferromagnetic"}, "notes_on_the_results": {"notes": ["HSE06 can hold up moments and open a false gap in a compound of a 4d or 5d metal that is really a metal, as many ruthenates and molybdates are.", "The remaining notes are on the crystal's structure and ground state.", "Calculated moments can open a gap as narrow as this crystal's in one that is really a metal, as r²SCAN's do in TaSe₂, though a real gap may also be wider.", "The ground state leaves out spin–orbit coupling, which is strong on Ru, and can change or remove the moments, and with them the order and any gap."]}, "run_times": {"this_property": ["HSE06 single point with band energies (8 atoms, 36 k-points, bands at 10 k-points, spin-polarised): 70 s on 16 vCPUs (Intel Xeon).", "PBEsol+U single point (8 atoms, 12 k-points, spin-polarised): 4 s on 4 vCPUs (AMD EPYC).", "HSE06 single point (8 atoms, 36 k-points, spin-polarised): 40 s on 16 vCPUs (Intel Xeon).", "Together these used 30 vCPU-minutes."]}}